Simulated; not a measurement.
{"formula": "Ni3Sn2S2", "space_group": "R-3m", "property": "surface energy and work function", "of": {"face": "(1 0 -1 1)", "termination": "half a plane of NiSn, with S at 0.99 Å beneath it as cut"}, "method": {"name": "r²SCAN on a slab", "program": "dft", "known_error": "In our r²SCAN tests, work functions were 0.2 eV too low on average and up to 0.7 (37 faces of 16 crystals), and five elements' mean surface energies within 21% of measurement; compounds' are untested."}, "notes": ["The slab has no spin, so any moment that Ni would take up at the face is left out.", "The surface stress is rough: in our test on one face of a metal, it went from 0.8 to 1.9 N/m with the mesh and the thickness.", "The cut leaves half of one plane on each side, and a face that ends in a whole plane can have very different values.", "The cut breaks 11.8 Ni–Sn (2.69 to 2.75 Å), 7.8 Ni–Ni (2.75 Å), 3.9 Ni–S (2.17 Å) and 3.9 Sn–S (2.88 Å) bonds per nm², besides 7.8 Sn–S (3.25 Å) contacts, for the two new faces together.", "The slab is bare and stoichiometric. A learned potential (PET-OMat) chose its cut and starting positions, from which r²SCAN relaxed it. A reconstruction may have been missed, and no other thickness was tried.", "The values leave out spin–orbit coupling."], "values": {"surface_energy_J_per_m2": 0.8, "work_function_eV": 4.69, "tensile_surface_stress_averaged_over_directions_N_per_m": -0.3, "outer_atoms_move_out_from_slab_middle_A": {"Sn": -0.34, "Ni": -0.54}}, "structure": {"cell": {"a": 5.503, "c": 13.048}, "sites": [["Ni", "9d", 0.5, 0, 0.5], ["Sn", "3a", 0, 0, 0], ["Sn", "3b", 0, 0, 0.5], ["S", "6c", 0, 0, 0.2794]], "relaxed_in": "r²SCAN", "starting_structure": "a measured one from the Crystallography Open Database", "slab": {"atoms": 56, "thickness_A": 17.9, "surface_cell": {"a": 5.5, "b": 9.26, "gamma": 90.0}}}, "ground_state": {"method": "r²SCAN", "program": "dft", "energy_above_hull_meV_per_atom": 1, "magnetic_order": "none"}, "run_times": {"this_property": ["The learned potential PET-OMat, first guess at the structure, which DFT may not use (7 atoms): 9 s on 4 vCPUs (Intel Xeon).", "The learned potential PET-OMat, screening and relaxations of candidate slabs, 3 runs (at most 112 atoms): from 54 s (1 face) to 3.4 min (12 faces) on 16 vCPUs, summing to 5.2 min.", "r²SCAN relaxation in a fixed cell, 2 runs (cell with vacuum, 5 steps): 4 s (28 atoms, 49 k-points) and 6 s (56 atoms, 28 k-points) on one H100 GPU.", "r²SCAN relaxation in a fixed cell, 2 runs (cell with vacuum): 53 s (28 atoms, 49 k-points, 5 steps) and 85 s (56 atoms, 28 k-points, 6 steps) on 16 vCPUs (Intel Xeon).", "r²SCAN single point, 4 runs: from 48 s (7 atoms, 1,500 k-points) to 5.7 min (14 atoms, 900 k-points) on 4 vCPUs, summing to 13 min.", "r²SCAN single point, 4 runs: from 37 s (14 atoms, 900 k-points) to 1.9 min (56 atoms, 60 k-points, cell with vacuum) on 16 vCPUs, summing to 5.0 min.", "Together these used 4.2 vCPU-hours and 10 s of an H100.", "These runs were for 4 cuts of its faces together."]}}